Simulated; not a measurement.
{"formula": "Ag4SbTe2", "space_group": "C2", "property": "relaxed structure and formation energy", "method": {"name": "r²SCAN+rVV10", "program": "dft"}, "notes": ["The values with spin–orbit coupling rest on a further run, with no atom moved. All the others leave it out.", "The hull is built from a list of measured and predicted phases of these elements, in the same method. Most of those were relaxed by a learned potential and then loosely by DFT, which in a few left the potential's cell as it was.", "In our tests the cohesive energies of 22 transition metals missed by 0.4 eV per atom on average, and a compound carries its elements' errors in proportion.", "The states at the Fermi level are averaged over about 0.1 eV.", "A label such as Ag1 counts that element's sites, in the structure's order.", "The formation energy is relative to fcc Ag, rhombohedral Sb and trigonal Te.", "Our list of phases has no other structure of this formula, so none was compared.", "r²SCAN+rVV10 puts Cu's and Ag's filled d levels too high, so such a compound's gap is typically 0.6 to 1.1 eV too narrow, and can close."], "values": {"formation_energy_eV_per_atom": 0.046, "energy_above_hull_meV_per_atom": 115, "cohesive_energy_eV_per_atom": 2.88, "band_gap_eV": 0.0, "states_at_fermi_level_per_eV_per_atom": 0.28, "unenhanced_sommerfeld_coefficient_mJ_per_K2_per_mol_of_atoms": 0.65, "density_g_per_cm3": 7.94, "volume_Å3_per_atom": 24.16, "magnetic_order": "none", "formation_energy_with_spin_orbit_eV_per_atom": 0.048, "band_gap_with_spin_orbit_eV": 0.0, "states_at_fermi_level_with_spin_orbit_per_eV_per_atom": 0.28, "dimensions_of_bonding": 3, "is_polar": true, "nearest_neighbours_Å": {"Ag–Te": 2.76, "Ag–Sb": 2.79, "Ag–Ag": 2.82}, "neighbours": {"Ag1": "4 Te (2 at 2.77 and 2 at 3.34 Å), 2 Sb at 2.79 Å and 2 Ag at 2.93 Å", "Ag2": "2 Ag at 2.93 Å, 2 Sb at 2.93 Å and 4 Te (2 at 3.02 and 2 at 3.11 Å)", "Ag3": "2 Sb at 2.80 and 3.48 Å, 3 Ag (1 at 2.83, 1 at 2.96 and 1 at 2.97 Å) and 3 Te (1 at 2.85, 1 at 2.88 and 1 at 3.39 Å) [1 more Te at 3.71 Å]", "Ag4": "3 Te (1 at 2.79, 1 at 2.93 and 1 at 2.98 Å), 1 Sb at 2.82 Å and 4 Ag (2 at 2.82 to 2.83 and 2 at 3.27 to 3.57 Å)", "Ag5": "3 Te (1 at 2.76, 1 at 2.78 and 1 at 3.03 Å), 4 Ag at 2.82 to 3.57 Å and 1 Sb at 2.93 Å", "Sb": "6 Ag (5 at 2.79 to 2.93 and 1 at 3.48 Å) and 1 Sb at 2.92 Å", "Te1": "6 Ag (5 at 2.77 to 3.02 and 1 at 3.39 Å) and 1 Te at 3.23 Å", "Te2": "7 Ag at 2.76 to 3.34 Å"}, "lowest_mixture_of_other_formulas": [{"formula": "Ag2Te", "space_group": "P2_1/c", "share_of_atoms": 0.857, "formation_energy_eV_per_atom": -0.081, "structure_is_from": "the Materials Project"}, {"formula": "Sb", "share_of_atoms": 0.143}], "energy_above_that_mixture_meV_per_atom": 115}, "structure": {"cell": {"a": 13.568, "b": 8.739, "c": 5.855, "beta": 102.95}, "sites": [["Ag", "2a", 0, 0, 0], ["Ag", "2b", 0, 0.01, 0.5], ["Ag", "4c", 0.0761, 0.5135, 0.3536], ["Ag", "4c", 0.2178, 0.3225, 0.2029], ["Ag", "4c", 0.2349, 0.696, 0.2031], ["Sb", "4c", 0.0563, 0.2722, 0.8144], ["Te", "4c", 0.0746, 0.7428, 0.8199], ["Te", "4c", 0.2167, 0.0105, 0.4065]], "relaxed_in": "r²SCAN+rVV10", "before_relaxation": {"source": "a calculated one from the Alexandria database", "space_group": "P1", "cell": {"a": 5.96, "b": 7.864, "c": 8.517, "alpha": 67.52, "beta": 77.07, "gamma": 79.26}, "sites": [["Ag", "1a", 0, 0, 0], ["Ag", "1a", 0.0217, 0.4027, 0.951], ["Ag", "1a", 0.0559, 0.902, 0.3498], ["Ag", "1a", 0.2703, 0.383, 0.4611], ["Ag", "1a", 0.4545, 0.8803, 0.4865], ["Ag", "1a", 0.4814, 0.4705, 0.95], ["Ag", "1a", 0.6705, 0.8333, 0.8865], ["Ag", "1a", 0.773, 0.3789, 0.4492], ["Sb", "1a", 0.0848, 0.6045, 0.1533], ["Sb", "1a", 0.4903, 0.7071, 0.2417], ["Te", "1a", 0.0571, 0.0469, 0.6394], ["Te", "1a", 0.4033, 0.2132, 0.7888], ["Te", "1a", 0.6995, 0.183, 0.2252], ["Te", "1a", 0.8016, 0.6346, 0.655]]}}, "notes_on_the_results": {"notes": ["DFT reaches this structure both by itself and after a learned potential has taken the relaxation's first steps. No distortion of lower symmetry was looked for, except any that an order of spins or orbitals brings, so the crystal may be unstable against one.", "The crystal's relaxation began in space group P1 with 14 atoms in the primitive cell, and ended within 0.03 Å of the higher symmetry of space group C2.", "Through its 3 to 4 Te, each Ag shares edges with 2 to 6 Ag, and corners with 10 to 14 Ag (Ag–Te–Ag 59 to 165°). That count leaves out Sb.", "No lower state came from starting with parallel spins.", "It has no gap, as the valence and conduction bands overlap, by at least 0.59 eV.", "With spin–orbit coupling it has no gap, as the valence and conduction bands overlap by at least 0.63 eV. Without it there is none, as they overlap by at least 0.59 eV. The two overlaps come from different k-points, so a change in them needn't all be the coupling's."], "on_the_method": {"known_error": "On compounds with a large volume per atom in our tests, it missed measured formation enthalpies by 0.06 eV per atom and volumes by 1.7% on average. Its competing phases and elements may have used any of our builds. Put on one zero, their energies agreed within 0.13 meV per atom in nine of ten, but about one magnetic run in fifty ended in another state."}}, "run_times": {"relaxation_and_ground_state": ["The learned potential PET-MAD, first guess at the structure, which DFT may not use (14 atoms): 24 s on 4 vCPUs (AMD EPYC).", "r²SCAN+rVV10 single point, 5 runs (14 atoms): from 22 s (36 k-points, spin-polarised) to 38 s (96 k-points, spin-polarised, light settings) on 16 vCPUs, summing to 2.6 min.", "r²SCAN+rVV10 relaxation, 5 runs (14 atoms): from 8 s (45 k-points, 2 steps) to 3.6 min (140 k-points, 8 steps) on 16 vCPUs, summing to 6.2 min.", "r²SCAN+rVV10 single point with band energies, 3 runs (14 atoms, 150 k-points): from 44 s (bands at 68 k-points) to 77 s (bands at 324 k-points) on 16 vCPUs, summing to 2.9 min.", "r²SCAN+rVV10 single point with density of states (14 atoms, 64 k-points, 512-point k-mesh for the density of states): 41 s on 16 vCPUs (AMD EPYC).", "r²SCAN+rVV10+SOC single point with density of states (14 atoms, 64 k-points, 512-point k-mesh for the density of states): 2.8 min on 16 vCPUs (AMD EPYC).", "r²SCAN+rVV10+SOC single point with band energies (14 atoms, 64 k-points, bands at 16 k-points): 48 s on 16 vCPUs (AMD EPYC).", "Together these used 4.3 vCPU-hours."]}}